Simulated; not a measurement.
{"formula": "Pt2InGe", "space_group": "Pbcm", "property": "relaxed structure and formation energy", "method": {"name": "r²SCAN", "program": "our DFT code", "known_error": "On alloys and other crystals with few anions or none in our tests, it missed measured formation enthalpies by 0.05 eV per atom and volumes by 1.5% on average. Its competing phases and elements may have used any of our builds. Put on one zero, their energies agreed within 0.13 meV per atom in nine of ten, but about one magnetic run in fifty ended in another state."}, "notes": ["A learned potential took the relaxation's first steps, and DFT finished it. No distortion of lower symmetry was looked for, except any that an order of spins or orbitals brings, so the crystal may be unstable against one.", "The values with spin–orbit coupling rest on a further run, with no atom moved. All the others leave it out. In our tests on six compounds, our DFT code and VASP differed by 0.01 eV per atom on average in the coupling's effect on the formation energy.", "The hull is built from a list of measured and predicted phases of these elements, in the same method. Most of those were relaxed by a learned potential and then loosely by DFT, which in a few left the potential's cell as it was.", "In our tests the cohesive energies of 22 transition metals missed by 0.4 eV per atom on average, and a compound carries its elements' errors in proportion.", "The states at the Fermi level are averaged over about 0.1 eV.", "A label such as Pt1 counts that element's sites, in the structure's order.", "The formation energy is relative to fcc Pt, tetragonal In and diamond Ge."], "structure": {"cell": {"a": 7.671, "b": 7.006, "c": 5.485}, "sites": [["Pt", "4c", 0.0986, 0.25, 0], ["Pt", "4c", 0.663, 0.25, 0], ["In", "4d", 0.3831, 0.0914, 0.25], ["Ge", "4d", 0.1238, 0.5575, 0.25]], "relaxed_in": "r²SCAN", "before_relaxation": {"source": "a calculated one from the Alexandria database", "space_group": "Pbcm", "cell": {"a": 7.59, "b": 7.196, "c": 5.531}, "sites": [["Pt", "4c", 0.0945, 0.25, 0], ["Pt", "4c", 0.6657, 0.25, 0], ["In", "4d", 0.3826, 0.0871, 0.25], ["Ge", "4d", 0.1243, 0.551, 0.25]]}}, "values": {"formation_energy_eV_per_atom": -0.575, "energy_above_hull_meV_per_atom": 1, "cohesive_energy_eV_per_atom": 4.99, "band_gap_eV": 0.0, "states_at_fermi_level_per_eV_per_atom": 0.34, "unenhanced_sommerfeld_coefficient_mJ_per_K2_per_mol_of_atoms": 0.8, "density_g_per_cm3": 13.01, "volume_Å3_per_atom": 18.43, "magnetic_order": "none", "formation_energy_with_spin_orbit_eV_per_atom": -0.544, "band_gap_with_spin_orbit_eV": 0.0, "states_at_fermi_level_with_spin_orbit_per_eV_per_atom": 0.35, "dimensions_of_bonding": 3, "is_polar": false, "nearest_neighbours_Å": {"Pt–Ge": 2.52, "Pt–In": 2.78}, "neighbours": {"Pt1": "4 Ge (2 at 2.56 and 2 at 2.57 Å), 2 Pt at 2.74 Å and 2 In at 2.81 Å", "Pt2": "2 Ge at 2.52 Å, 2 Pt at 2.74 Å and 4 In at 2.78 Å", "In": "6 Pt (4 at 2.78 and 2 at 2.81 Å), 4 In (2 at 3.52 and 2 at 3.53 Å) and 2 Ge at 3.55 Å", "Ge": "6 Pt (2 at 2.52, 2 at 2.56 and 2 at 2.57 Å) [distorted trigonal prism]"}, "shortest_distances_of_other_pairs_Å": {"Ge–Ge": 3.43}, "lowest_mixture_of_other_formulas": [{"formula": "Pt3In2Ge", "space_group": "Cmcm", "share_of_atoms": 0.75, "formation_energy_eV_per_atom": -0.612, "structure_is_by_analogy": true}, {"formula": "PtGe", "space_group": "Pnma", "share_of_atoms": 0.25, "formation_energy_eV_per_atom": -0.471, "structure_is_from": "the Materials Project"}], "energy_above_that_mixture_meV_per_atom": 1}, "notes_on_the_results": {"notes": ["Another structure of this formula, one from Alexandria in space group P2_1/m, is level with the crystal, and has nearly the same volume.", "No lower state came from starting with parallel spins."]}, "run_times": {"relaxation_and_ground_state": ["The learned potential PET-MAD, first guess at the structure, which DFT may not use (16 atoms): 12 s on 4 vCPUs (Intel Xeon).", "Our DFT code, r²SCAN single point, 2 runs (16 atoms): 21 s (36 k-points, spin-polarised) and 28 s (120 k-points, light settings) on 4 vCPUs (Intel Xeon).", "Our DFT code, r²SCAN single point, 3 runs (16 atoms): from 11 s (120 k-points, spin-polarised, light settings) to 22 s (300 k-points) on 16 vCPUs (Intel Xeon), summing to 44 s.", "Our DFT code, r²SCAN relaxation, 2 runs (16 atoms): 22 s (300 k-points, 5 steps) and 36 s (144 k-points, 7 steps) on 16 vCPUs.", "Our DFT code, r²SCAN single point with band energies (16 atoms, 160 k-points, bands at 162 k-points): 26 s on 16 vCPUs (AMD EPYC).", "Our DFT code, r²SCAN single point with density of states (16 atoms, 64 k-points, 512-point k-mesh for the density of states): 20 s on 16 vCPUs (Intel Xeon).", "Our DFT code, r²SCAN+SOC single point with density of states (16 atoms, 64 k-points, 512-point k-mesh for the density of states): 75 s on 16 vCPUs (Intel Xeon).", "Together these used 64 vCPU-minutes."]}}